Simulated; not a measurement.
{"formula": "NbW6Mo", "space_group": "Cmmm", "property": "plasma frequency and Fermi velocity", "method": {"name": "r²SCAN", "program": "The DFT code and BoltzTraP2 26.3.1", "known_error": "In our tests on 28 metals, its plasma frequencies missed the measured ones by 13% in the median and were mostly too high, most of all in the magnets Fe and FeSn, at 1.7 and 2.6 times the measured."}, "notes": ["BoltzTraP2 interpolated the bands from 714 irreducible k-points. The sums over the Fermi surface are at 300 K, without spin–orbit coupling. The plasma frequency is Drude's, unscreened. All electrons are taken to have one mean free path λ, which isn't calculated. Correlations that make electrons heavier are left out."], "structure": {"cell": {"a": 6.364, "b": 8.991, "c": 4.499}, "sites": [["Nb", "2a", 0, 0, 0], ["W", "4e", 0.25, 0.25, 0], ["W", "4h", 0.2522, 0, 0.5], ["W", "4j", 0, 0.2497, 0.5], ["Mo", "2b", 0.5, 0, 0]], "relaxed_in": "r²SCAN", "starting_structure": "a calculated one from the Alexandria database"}, "values": {"plasma_frequency_eV": 7.07, "rms_fermi_velocity_1e5_m_per_s": 9.08, "resistivity_times_mean_free_path_1e-16_ohm_m2": 9.51, "lowest_plasma_frequency_eV": 7.06, "highest_plasma_frequency_eV": 7.08, "resistivity_times_mean_free_path_along_best_axis_1e-16_ohm_m2": 9.2, "resistivity_times_mean_free_path_along_worst_axis_1e-16_ohm_m2": 9.89}, "ground_state": {"method": "r²SCAN", "program": "dft", "energy_above_hull_meV_per_atom": 14, "magnetic_order": "none"}, "notes_on_the_results": {"notes": ["The plasma frequency is 7.08 eV along a, 7.06 along b and 7.06 along c, with a root mean square of 7.07. On their own k-mesh, these sums have 0.37 states per eV and atom at the Fermi level.", "The resistivity times λ is 9.20 × 10⁻¹⁶ Ω m² along b, 9.46 along a and 9.89 along c, with a harmonic mean of 9.51."]}, "run_times": {"this_property": ["r²SCAN single point with band energies (8 atoms, 360 k-points, bands at 115 k-points): 45 s on 4 vCPUs (Intel Xeon).", "r²SCAN single point with band energies, 4 runs (8 atoms, 360 k-points): from 6 s (bands at 283 k-points) to 24 s (bands at 714 k-points) on 16 vCPUs, summing to 51 s.", "BoltzTraP2, band interpolation and Boltzmann transport, 3 runs (8 atoms): from 13 s (9 bands, 115 irreducible k-points) to 17 s (10 bands, 283 irreducible k-points) on 4 vCPUs (AMD EPYC), summing to 46 s.", "Together these used 20 vCPU-minutes."]}}